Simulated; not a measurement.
{"series": "Core levels of the products of the adsorption of HCl on amorphous Al₂O₃", "what_changes": "how the surface is ended", "about": "These values are gathered from the members' own records, and the series may have further members that aren't given here. A pair of members is compared in the methods that have both. The methods disagree on it if two put it in opposite orders, each by more than any stated margin, and it's otherwise too close to tell if one is within that margin. Signs are counted likewise. A percentage is null where the mean size is within the margin. Agreement between methods doesn't show that they're right.", "quantities": [{"quantity": "Cl 2p3/2 binding energy from the clean face's vacuum level, in eV", "methods_and_checks": ["Plane-wave PAW DFT in VASP 6.6.1, as the difference of total energies with and without a core hole, corrected on a surface for the hole's periodic images. Each functional takes the same structure, which r²SCAN+rVV10 in our DFT code relaxed, mostly from a learned potential's proposal. Each element's binding energies are tied to one measured line, so the functionals' agreement on their size shows little, and it's their changes between members that test them. The runs have a frozen core, and on our test molecules r²SCAN's 2p shifts of Al, Si, P and S were on average 6 to 7% larger than all-electron PySCF's, by up to 0.6 eV, and some metals' were off by as large a share or more. A small shift whose initial- and final-state parts nearly cancel can be off by a larger one. A member with unlike atoms of an element gives the sort that its note names. Unless the quantity names an element, that atom can be of another element from one member to the next, as the one that binds comes first. Outside metals each face has its own zero, its vacuum level, so a change of binding energy between faces includes that of their potentials, and spectra wouldn't show it as it stands. Members can differ in their site and coverage, and their own records have the known errors."], "members": [{"member": "bare amorphous Al₂O₃", "note": "2p3/2 of Cl, bonded to Al of the surface; its sort is unchecked against measurements", "r²SCAN": 204.39, "HSE06": 204.38, "PBEsol": 204.4}, {"member": "amorphous Al₂O₃ with 7.2 OH per nm²", "note": "2p3/2 of Cl, bonded to Al of the surface; its sort is unchecked against measurements", "r²SCAN": 204.1, "HSE06": 204.1, "PBEsol": 204.07}], "agreement": {"margin": 0.1, "all methods": {"on_each_member's_sign": {"agree": 2, "disagree": 0}, "on_each_pair's_order": {"agree": 1, "disagree": 0}}, "HSE06 against r²SCAN": {"on_each_member's_sign": {"agree": 2, "disagree": 0}, "on_each_pair's_order": {"agree": 1, "disagree": 0}, "mean_difference": -0.005, "mean_absolute_difference_as_percent_of_the_mean_size": 0.0, "mean_absolute_difference_in_changes_between_members_as_percent_of_their_mean_size": 3.4}, "PBEsol against r²SCAN": {"on_each_member's_sign": {"agree": 2, "disagree": 0}, "on_each_pair's_order": {"agree": 1, "disagree": 0}, "mean_difference": -0.01, "mean_absolute_difference_as_percent_of_the_mean_size": 0.0, "mean_absolute_difference_in_changes_between_members_as_percent_of_their_mean_size": 13.8}}}, {"quantity": "shift from free HCl's Cl bonded to H, in eV", "methods_and_checks": ["Plane-wave PAW DFT in VASP 6.6.1, as the difference of total energies with and without a core hole, corrected on a surface for the hole's periodic images. Each functional takes the same structure, which r²SCAN+rVV10 in our DFT code relaxed, mostly from a learned potential's proposal. Each element's binding energies are tied to one measured line, so the functionals' agreement on their size shows little, and it's their changes between members that test them. The runs have a frozen core, and on our test molecules r²SCAN's 2p shifts of Al, Si, P and S were on average 6 to 7% larger than all-electron PySCF's, by up to 0.6 eV, and some metals' were off by as large a share or more. A small shift whose initial- and final-state parts nearly cancel can be off by a larger one. A member with unlike atoms of an element gives the sort that its note names. Unless the quantity names an element, that atom can be of another element from one member to the next, as the one that binds comes first. Outside metals each face has its own zero, its vacuum level, so a change of binding energy between faces includes that of their potentials, and spectra wouldn't show it as it stands. Members can differ in their site and coverage, and their own records have the known errors."], "members": [{"member": "bare amorphous Al₂O₃", "note": "2p3/2 of Cl, bonded to Al of the surface; counted from free HCl's Cl bonded to H; its sort is unchecked against measurements", "r²SCAN": -3.0, "HSE06": -3.01, "PBEsol": -2.99}, {"member": "amorphous Al₂O₃ with 7.2 OH per nm²", "note": "2p3/2 of Cl, bonded to Al of the surface; counted from free HCl's Cl bonded to H; its sort is unchecked against measurements", "r²SCAN": -3.29, "HSE06": -3.29, "PBEsol": -3.32}], "agreement": {"margin": 0.1, "all methods": {"on_each_member's_sign": {"agree": 2, "disagree": 0}, "on_each_pair's_order": {"agree": 1, "disagree": 0}}, "HSE06 against r²SCAN": {"on_each_member's_sign": {"agree": 2, "disagree": 0}, "on_each_pair's_order": {"agree": 1, "disagree": 0}, "mean_difference": -0.005, "mean_absolute_difference_as_percent_of_the_mean_size": 0.2, "mean_absolute_difference_in_changes_between_members_as_percent_of_their_mean_size": 3.4}, "PBEsol against r²SCAN": {"on_each_member's_sign": {"agree": 2, "disagree": 0}, "on_each_pair's_order": {"agree": 1, "disagree": 0}, "mean_difference": -0.01, "mean_absolute_difference_as_percent_of_the_mean_size": 0.6, "mean_absolute_difference_in_changes_between_members_as_percent_of_their_mean_size": 13.8}}}, {"quantity": "shift from the substrate's own line, of a surface atom that the species has changed, in eV", "methods_and_checks": ["Plane-wave PAW DFT in VASP 6.6.1, as the difference of total energies with and without a core hole, corrected on a surface for the hole's periodic images. Each functional takes the same structure, which r²SCAN+rVV10 in our DFT code relaxed, mostly from a learned potential's proposal. Each element's binding energies are tied to one measured line, so the functionals' agreement on their size shows little, and it's their changes between members that test them. The runs have a frozen core, and on our test molecules r²SCAN's 2p shifts of Al, Si, P and S were on average 6 to 7% larger than all-electron PySCF's, by up to 0.6 eV, and some metals' were off by as large a share or more. A small shift whose initial- and final-state parts nearly cancel can be off by a larger one. A member with unlike atoms of an element gives the sort that its note names. Unless the quantity names an element, that atom can be of another element from one member to the next, as the one that binds comes first. Outside metals each face has its own zero, its vacuum level, so a change of binding energy between faces includes that of their potentials, and spectra wouldn't show it as it stands. Members can differ in their site and coverage, and their own records have the known errors."], "members": [{"member": "bare amorphous Al₂O₃", "note": "2p3/2 of surface Al bonded to 3 O, and to Cl of the species; its sort is unchecked against measurements", "r²SCAN": -0.08, "HSE06": -0.07, "PBEsol": -0.03}, {"member": "amorphous Al₂O₃ with 7.2 OH per nm²", "note": "2p3/2 of surface Al bonded to 4 O, and to Cl of the species; its sort is unchecked against measurements", "r²SCAN": 0.74, "HSE06": 0.75, "PBEsol": 0.71}], "agreement": {"margin": 0.1, "all methods": {"on_each_member's_sign": {"agree": 1, "disagree": 0, "too_close_to_tell": 1}, "on_each_pair's_order": {"agree": 1, "disagree": 0}}, "HSE06 against r²SCAN": {"on_each_member's_sign": {"agree": 1, "disagree": 0, "too_close_to_tell": 1}, "on_each_pair's_order": {"agree": 1, "disagree": 0}, "mean_difference": 0.01, "mean_absolute_difference_as_percent_of_the_mean_size": 2.4, "mean_absolute_difference_in_changes_between_members_as_percent_of_their_mean_size": 0.0}, "PBEsol against r²SCAN": {"on_each_member's_sign": {"agree": 1, "disagree": 0, "too_close_to_tell": 1}, "on_each_pair's_order": {"agree": 1, "disagree": 0}, "mean_difference": 0.01, "mean_absolute_difference_as_percent_of_the_mean_size": 9.8, "mean_absolute_difference_in_changes_between_members_as_percent_of_their_mean_size": 9.8}}}]}